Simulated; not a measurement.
{"formula": "CaMgSiO4", "space_group": "Pnma", "property": "the elastic constants, and the bulk, shear and Young's moduli, in HSE06+D3", "method": {"name": "small strains in HSE06, starting from the crystal as relaxed in HSE06+D3", "program": "dft", "run_in": "HSE06+D3", "as_run": ["The DFT code strained the relaxed crystal in HSE06+D3. Its stresses are corrected for a coarse k-mesh by runs of r²SCAN+rVV10."], "in_general": "The crystal is relaxed in HSE06, with D3 dispersion if its ground state is in HSE06+D3 or has layers, chains or molecules, and strained slightly along each independent direction, in its magnetic order. Each cell's atoms are relaxed on a coarse k-mesh, and r²SCAN's change of stress on a fine one corrects for that, except in magnetic, correlated or nearly gapless insulators. The moduli are Hill's means at 0 K. The DFT code relaxes the crystal and each strained cell's atoms, and gives the stresses. Our own scripts combine them and fit the constants."}, "notes": ["The DFT code strained the relaxed crystal in HSE06+D3. Its stresses are corrected for a coarse k-mesh by runs of r²SCAN+rVV10."], "values": {"bulk_modulus_in_HSE06+D3_in_GPa": 116, "shear_modulus_in_HSE06+D3_in_GPa": 61, "Young's_modulus_in_HSE06+D3_in_GPa": 156}, "structure": {"cell": {"a": 10.982, "b": 6.308, "c": 4.778}, "sites": [["Ca", "4c", 0.2241, 0.25, 0.4769], ["Mg", "4a", 0, 0, 0], ["Si", "4c", 0.4196, 0.25, 0.9109], ["O", "4c", 0.0528, 0.25, 0.7482], ["O", "4c", 0.423, 0.25, 0.2479], ["O", "8d", 0.1471, 0.544, 0.2715]], "relaxed_in": "HSE06+D3", "starting_structure": "a measured one from the Crystallography Open Database"}, "notes_on_the_results": {"notes": ["Elastic constants in GPa (atoms relaxed under strains of about 1%, x along a and y in the plane of a and b): C₁₁ = 163, C₁₂ = 84.7, C₁₃ = 65.2, C₂₂ = 196, C₂₃ = 78.4, C₃₃ = 242, C₄₄ = 67.1, C₅₅ = 67.2, C₆₆ = 53.4.", "A polycrystal, by Hill's mean: bulk modulus 116 GPa, shear modulus 61.2 GPa, Young's modulus 156 GPa, Poisson's ratio 0.28.", "Held at HSE06+D3's lattice and not its own, and with its atoms relaxed, r²SCAN+rVV10 gives a bulk modulus of 123 GPa and a shear modulus of 61.0 GPa."]}, "run_times": {"this_calculation": ["r²SCAN+rVV10 relaxation in a fixed cell for the elastic constants, 7 runs (28 atoms, 60 k-points): from 13 s to 26 s (both of those: 5 steps) on 16 vCPUs, summing to 2.1 min.", "HSE06+D3 relaxation in a fixed cell for the elastic constants, 6 runs (28 atoms, 18 k-points): from 16 s to 25 s (both of those: 3 steps) on 16 vCPUs (AMD EPYC), summing to 2.0 min.", "r²SCAN+rVV10 single point for the elastic constants, 6 runs (28 atoms, 18 k-points): 14 to 17 s each on 4 vCPUs (AMD EPYC), summing to 92 s.", "r²SCAN+rVV10 single point for the elastic constants, 6 runs (28 atoms, 60 k-points): 5 to 6 s each on 16 vCPUs (AMD EPYC), summing to 32 s.", "Together these used 80 vCPU-minutes."]}}